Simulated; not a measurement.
{"series": "On fluorinated α-Al₂O₃(0001), with 10.2 F per nm², one Al atom takes one Br after another", "what_changes": "their number", "about": "These values are gathered from the members' own records, and the series may have further members that aren't given here. A pair of members is compared in the methods that have both. The methods disagree on it if two put it in opposite orders, each by more than any stated margin, and it's otherwise too close to tell if one is within that margin. Signs are counted likewise. A percentage is null where the mean size is within the margin. Agreement between methods doesn't show that they're right.", "quantities": [{"quantity": "the energy to take up the last ligand from its acid, in eV", "methods_and_checks": ["A model of a step in thermal atomic layer etching. Materials and reagents are varied systematically, so this pair needn't be a known or workable etch. Each value is the energy of its equation's right side less the left, so a large positive one is a very unfavourable step. What isn't in square brackets is a gas. Each gas is the one written molecule, though some would condense or form dimers, as those of Al and Ga do strongly. Plane-wave PAW DFT, with no zero-point terms. Learned potentials proposed the structures, r²SCAN+rVV10 converged them, and any other method is a single point on those. RPBE has no dispersion term, so can put a state that dispersion binds, as it does a large adsorbed molecule, far too high. This sort missed our check against the temperatures at which chlorosilanes and TiCl₄ begin to etch fluoride powders, which tests only an order. Over 17 cases, the energy of an atom's whole removal from one flat face in r²SCAN+rVV10 put 28 of 38 like pairs (74%) in the measured order, where the mark was 75% and chance gives 50%. Those cases rest on seven slabs, and no other ligand or sort of surface was tested. With two or more ligands on the atom, one search alone can miss a far lower form. "], "members": [{"member": "1", "note": "[surface] + HBr → [Al with 1 Br] + HF. It starts from a rebuilt surface, 0.97 eV below the prepared one in r²SCAN+rVV10, in which the Al atom has moved 5.5 Å and has 3 F and 3 O as neighbours. Its own record lists a doubt.", "r²SCAN+rVV10": 0.17, "HSE06-D3(BJ)": -0.06, "rev-vdW-DF2": 0.14, "RPBE": 0.12, "ωB97M-V": 0.15}, {"member": "2", "note": "[Al with 1 Br] + HBr → [Al with 2 Br] + HF. It starts from a rebuilt surface, 0.97 eV below the prepared one in r²SCAN+rVV10, in which the Al atom has moved 5.5 Å and has 3 F and 3 O as neighbours. Its own record lists a doubt.", "r²SCAN+rVV10": 0.51, "HSE06-D3(BJ)": 0.26, "rev-vdW-DF2": 0.47, "RPBE": 0.53, "ωB97M-V": 0.45}, {"member": "3", "note": "[Al with 2 Br] + HBr → [Al with 3 Br] + HF. It starts from a rebuilt surface, 0.97 eV below the prepared one in r²SCAN+rVV10, in which the Al atom has moved 5.5 Å and has 3 F and 3 O as neighbours. With 3 Br, 1 of the surface's own F has gone to a new site, and that state's energy includes this, on which the methods can differ much. With 3 Br, a ligand is mainly bonded to a neighbouring Al atom. By a learned potential, the surface with 3 Br on its Al atom and 3 F fewer is metastable by about 0.3 eV. Its own record lists a doubt.", "r²SCAN+rVV10": 0.71, "HSE06-D3(BJ)": 0.44, "rev-vdW-DF2": 0.64, "RPBE": 0.69, "ωB97M-V": 0.63}], "agreement": {"margin": 0.03, "all methods but RPBE": {"on_each_member's_sign": {"agree": 2, "disagree": 1}, "on_each_pair's_order": {"agree": 3, "disagree": 0}}, "all methods": {"on_each_member's_sign": {"agree": 2, "disagree": 1}, "on_each_pair's_order": {"agree": 3, "disagree": 0}}, "HSE06-D3(BJ) against r²SCAN+rVV10": {"on_each_member's_sign": {"agree": 2, "disagree": 1}, "on_each_pair's_order": {"agree": 3, "disagree": 0}, "mean_difference": -0.25, "mean_absolute_difference_as_percent_of_the_mean_size": 54.0, "mean_absolute_difference_in_changes_between_members_as_percent_of_their_mean_size": 7.4}, "rev-vdW-DF2 against r²SCAN+rVV10": {"on_each_member's_sign": {"agree": 3, "disagree": 0}, "on_each_pair's_order": {"agree": 3, "disagree": 0}, "mean_difference": -0.0467, "mean_absolute_difference_as_percent_of_the_mean_size": 10.1, "mean_absolute_difference_in_changes_between_members_as_percent_of_their_mean_size": 7.4}, "ωB97M-V against r²SCAN+rVV10": {"on_each_member's_sign": {"agree": 3, "disagree": 0}, "on_each_pair's_order": {"agree": 3, "disagree": 0}, "mean_difference": -0.0533, "mean_absolute_difference_as_percent_of_the_mean_size": 11.5, "mean_absolute_difference_in_changes_between_members_as_percent_of_their_mean_size": 11.1}, "RPBE against r²SCAN+rVV10": {"on_each_member's_sign": {"agree": 3, "disagree": 0}, "on_each_pair's_order": {"agree": 3, "disagree": 0}, "mean_difference": -0.0167, "mean_absolute_difference_as_percent_of_the_mean_size": 6.5, "mean_absolute_difference_in_changes_between_members_as_percent_of_their_mean_size": 13.0}}}, {"quantity": "the energy for the atom to leave with its ligands, in eV", "methods_and_checks": ["A model of a step in thermal atomic layer etching. Materials and reagents are varied systematically, so this pair needn't be a known or workable etch. Each value is the energy of its equation's right side less the left, so a large positive one is a very unfavourable step. What isn't in square brackets is a gas. Each gas is the one written molecule, though some would condense or form dimers, as those of Al and Ga do strongly. Plane-wave PAW DFT, with no zero-point terms. Learned potentials proposed the structures, r²SCAN+rVV10 converged them, and any other method is a single point on those. RPBE has no dispersion term, so can put a state that dispersion binds, as it does a large adsorbed molecule, far too high. This sort missed our check against the temperatures at which chlorosilanes and TiCl₄ begin to etch fluoride powders, which tests only an order. Over 17 cases, the energy of an atom's whole removal from one flat face in r²SCAN+rVV10 put 28 of 38 like pairs (74%) in the measured order, where the mark was 75% and chance gives 50%. Those cases rest on seven slabs, and no other ligand or sort of surface was tested. With two or more ligands on the atom, one search alone can miss a far lower form. "], "members": [{"member": "1", "note": "[Al with 1 Br] → [vacancy] + AlF₂Br. It starts from a rebuilt surface, 0.97 eV below the prepared one in r²SCAN+rVV10, in which the Al atom has moved 5.5 Å and has 3 F and 3 O as neighbours. Its own record lists a doubt.", "r²SCAN+rVV10": 4.5, "HSE06-D3(BJ)": 4.49, "rev-vdW-DF2": 4.0, "RPBE": 2.93, "ωB97M-V": 4.36}, {"member": "2", "note": "[Al with 2 Br] → [vacancy] + AlFBr₂. It starts from a rebuilt surface, 0.97 eV below the prepared one in r²SCAN+rVV10, in which the Al atom has moved 5.5 Å and has 3 F and 3 O as neighbours. Its own record lists a doubt.", "r²SCAN+rVV10": 4.22, "HSE06-D3(BJ)": 4.36, "rev-vdW-DF2": 3.78, "RPBE": 2.6, "ωB97M-V": 4.13}, {"member": "3", "note": "[Al with 3 Br] → [vacancy] + AlBr₃. It starts from a rebuilt surface, 0.97 eV below the prepared one in r²SCAN+rVV10, in which the Al atom has moved 5.5 Å and has 3 F and 3 O as neighbours. With 3 Br, 1 of the surface's own F has gone to a new site, and that state's energy includes this, on which the methods can differ much. With 3 Br, a ligand is mainly bonded to a neighbouring Al atom. By a learned potential, the surface with 3 Br on its Al atom and 3 F fewer is metastable by about 0.3 eV. Its own record lists a doubt.", "r²SCAN+rVV10": 3.74, "HSE06-D3(BJ)": 4.04, "rev-vdW-DF2": 3.37, "RPBE": 2.11, "ωB97M-V": 3.72}], "agreement": {"margin": 0.03, "all methods but RPBE": {"on_each_member's_sign": {"agree": 3, "disagree": 0}, "on_each_pair's_order": {"agree": 3, "disagree": 0}}, "all methods": {"on_each_member's_sign": {"agree": 3, "disagree": 0}, "on_each_pair's_order": {"agree": 3, "disagree": 0}}, "HSE06-D3(BJ) against r²SCAN+rVV10": {"on_each_member's_sign": {"agree": 3, "disagree": 0}, "on_each_pair's_order": {"agree": 3, "disagree": 0}, "mean_difference": 0.143, "mean_absolute_difference_as_percent_of_the_mean_size": 3.6, "mean_absolute_difference_in_changes_between_members_as_percent_of_their_mean_size": 40.8}, "rev-vdW-DF2 against r²SCAN+rVV10": {"on_each_member's_sign": {"agree": 3, "disagree": 0}, "on_each_pair's_order": {"agree": 3, "disagree": 0}, "mean_difference": -0.437, "mean_absolute_difference_as_percent_of_the_mean_size": 10.5, "mean_absolute_difference_in_changes_between_members_as_percent_of_their_mean_size": 17.1}, "ωB97M-V against r²SCAN+rVV10": {"on_each_member's_sign": {"agree": 3, "disagree": 0}, "on_each_pair's_order": {"agree": 3, "disagree": 0}, "mean_difference": -0.0833, "mean_absolute_difference_as_percent_of_the_mean_size": 2.0, "mean_absolute_difference_in_changes_between_members_as_percent_of_their_mean_size": 15.8}, "RPBE against r²SCAN+rVV10": {"on_each_member's_sign": {"agree": 3, "disagree": 0}, "on_each_pair's_order": {"agree": 3, "disagree": 0}, "mean_difference": -1.61, "mean_absolute_difference_as_percent_of_the_mean_size": 38.7, "mean_absolute_difference_in_changes_between_members_as_percent_of_their_mean_size": 7.9}}}, {"quantity": "the energy of the whole removal from this site, in eV", "methods_and_checks": ["A model of a step in thermal atomic layer etching. Materials and reagents are varied systematically, so this pair needn't be a known or workable etch. Each value is the energy of its equation's right side less the left, so a large positive one is a very unfavourable step. What isn't in square brackets is a gas. Each gas is the one written molecule, though some would condense or form dimers, as those of Al and Ga do strongly. Plane-wave PAW DFT, with no zero-point terms. Learned potentials proposed the structures, r²SCAN+rVV10 converged them, and any other method is a single point on those. RPBE has no dispersion term, so can put a state that dispersion binds, as it does a large adsorbed molecule, far too high. This sort missed our check against the temperatures at which chlorosilanes and TiCl₄ begin to etch fluoride powders, which tests only an order. Over 17 cases, the energy of an atom's whole removal from one flat face in r²SCAN+rVV10 put 28 of 38 like pairs (74%) in the measured order, where the mark was 75% and chance gives 50%. Those cases rest on seven slabs, and no other ligand or sort of surface was tested. With two or more ligands on the atom, one search alone can miss a far lower form. "], "members": [{"member": "1", "note": "[surface] + HBr → [vacancy] + AlF₂Br + HF. It starts from a rebuilt surface, 0.97 eV below the prepared one in r²SCAN+rVV10, in which the Al atom has moved 5.5 Å and has 3 F and 3 O as neighbours. Its own record lists a doubt.", "r²SCAN+rVV10": 4.67, "HSE06-D3(BJ)": 4.43, "rev-vdW-DF2": 4.13, "RPBE": 3.05, "ωB97M-V": 4.51}, {"member": "2", "note": "[surface] + 2 HBr → [vacancy] + AlFBr₂ + 2 HF. It starts from a rebuilt surface, 0.97 eV below the prepared one in r²SCAN+rVV10, in which the Al atom has moved 5.5 Å and has 3 F and 3 O as neighbours. Its own record lists a doubt.", "r²SCAN+rVV10": 4.89, "HSE06-D3(BJ)": 4.56, "rev-vdW-DF2": 4.38, "RPBE": 3.25, "ωB97M-V": 4.74}, {"member": "3", "note": "[surface] + 3 HBr → [vacancy] + AlBr₃ + 3 HF. It starts from a rebuilt surface, 0.97 eV below the prepared one in r²SCAN+rVV10, in which the Al atom has moved 5.5 Å and has 3 F and 3 O as neighbours. Its own record lists a doubt.", "r²SCAN+rVV10": 5.12, "HSE06-D3(BJ)": 4.68, "rev-vdW-DF2": 4.62, "RPBE": 3.45, "ωB97M-V": 4.96}], "agreement": {"margin": 0.03, "all methods but RPBE": {"on_each_member's_sign": {"agree": 3, "disagree": 0}, "on_each_pair's_order": {"agree": 3, "disagree": 0}}, "all methods": {"on_each_member's_sign": {"agree": 3, "disagree": 0}, "on_each_pair's_order": {"agree": 3, "disagree": 0}}, "HSE06-D3(BJ) against r²SCAN+rVV10": {"on_each_member's_sign": {"agree": 3, "disagree": 0}, "on_each_pair's_order": {"agree": 3, "disagree": 0}, "mean_difference": -0.337, "mean_absolute_difference_as_percent_of_the_mean_size": 6.9, "mean_absolute_difference_in_changes_between_members_as_percent_of_their_mean_size": 44.4}, "rev-vdW-DF2 against r²SCAN+rVV10": {"on_each_member's_sign": {"agree": 3, "disagree": 0}, "on_each_pair's_order": {"agree": 3, "disagree": 0}, "mean_difference": -0.517, "mean_absolute_difference_as_percent_of_the_mean_size": 10.6, "mean_absolute_difference_in_changes_between_members_as_percent_of_their_mean_size": 8.9}, "ωB97M-V against r²SCAN+rVV10": {"on_each_member's_sign": {"agree": 3, "disagree": 0}, "on_each_pair's_order": {"agree": 3, "disagree": 0}, "mean_difference": -0.157, "mean_absolute_difference_as_percent_of_the_mean_size": 3.2, "mean_absolute_difference_in_changes_between_members_as_percent_of_their_mean_size": 2.2}, "RPBE against r²SCAN+rVV10": {"on_each_member's_sign": {"agree": 3, "disagree": 0}, "on_each_pair's_order": {"agree": 3, "disagree": 0}, "mean_difference": -1.64, "mean_absolute_difference_as_percent_of_the_mean_size": 33.6, "mean_absolute_difference_in_changes_between_members_as_percent_of_their_mean_size": 11.1}}}, {"quantity": "the energy to take up the last ligand from another reagent, in eV", "methods_and_checks": ["A model of a step in thermal atomic layer etching. Materials and reagents are varied systematically, so this pair needn't be a known or workable etch. Each value is the energy of its equation's right side less the left, so a large positive one is a very unfavourable step. What isn't in square brackets is a gas. Each gas is the one written molecule, though some would condense or form dimers, as those of Al and Ga do strongly. Plane-wave PAW DFT, with no zero-point terms. Learned potentials proposed the structures, r²SCAN+rVV10 converged them, and any other method is a single point on those. RPBE has no dispersion term, so can put a state that dispersion binds, as it does a large adsorbed molecule, far too high. This sort missed our check against the temperatures at which chlorosilanes and TiCl₄ begin to etch fluoride powders, which tests only an order. Over 17 cases, the energy of an atom's whole removal from one flat face in r²SCAN+rVV10 put 28 of 38 like pairs (74%) in the measured order, where the mark was 75% and chance gives 50%. Those cases rest on seven slabs, and no other ligand or sort of surface was tested. With two or more ligands on the atom, one search alone can miss a far lower form. "], "members": [{"member": "1", "note": "[surface] + SiBr₄ → [Al with 1 Br] + SiFBr₃. It starts from a rebuilt surface, 0.97 eV below the prepared one in r²SCAN+rVV10, in which the Al atom has moved 5.5 Å and has 3 F and 3 O as neighbours. Its own record lists a doubt.", "r²SCAN+rVV10": -0.38, "HSE06-D3(BJ)": -0.47, "rev-vdW-DF2": -0.34, "RPBE": -0.34, "ωB97M-V": -0.38}, {"member": "2", "note": "[Al with 1 Br] + SiBr₄ → [Al with 2 Br] + SiFBr₃. It starts from a rebuilt surface, 0.97 eV below the prepared one in r²SCAN+rVV10, in which the Al atom has moved 5.5 Å and has 3 F and 3 O as neighbours. Its own record lists a doubt.", "r²SCAN+rVV10": -0.04, "HSE06-D3(BJ)": -0.15, "rev-vdW-DF2": -0.01, "RPBE": 0.08, "ωB97M-V": -0.08}, {"member": "3", "note": "[Al with 2 Br] + SiBr₄ → [Al with 3 Br] + SiFBr₃. It starts from a rebuilt surface, 0.97 eV below the prepared one in r²SCAN+rVV10, in which the Al atom has moved 5.5 Å and has 3 F and 3 O as neighbours. With 3 Br, 1 of the surface's own F has gone to a new site, and that state's energy includes this, on which the methods can differ much. With 3 Br, a ligand is mainly bonded to a neighbouring Al atom. By a learned potential, the surface with 3 Br on its Al atom and 3 F fewer is metastable by about 0.3 eV. Its own record lists a doubt.", "r²SCAN+rVV10": 0.16, "HSE06-D3(BJ)": 0.04, "rev-vdW-DF2": 0.16, "RPBE": 0.23, "ωB97M-V": 0.09}], "agreement": {"margin": 0.03, "all methods but RPBE": {"on_each_member's_sign": {"agree": 2, "disagree": 0, "too_close_to_tell": 1}, "on_each_pair's_order": {"agree": 3, "disagree": 0}}, "all methods": {"on_each_member's_sign": {"agree": 2, "disagree": 1}, "on_each_pair's_order": {"agree": 3, "disagree": 0}}, "HSE06-D3(BJ) against r²SCAN+rVV10": {"on_each_member's_sign": {"agree": 3, "disagree": 0}, "on_each_pair's_order": {"agree": 3, "disagree": 0}, "mean_difference": -0.107, "mean_absolute_difference_as_percent_of_the_mean_size": 55.2, "mean_absolute_difference_in_changes_between_members_as_percent_of_their_mean_size": 5.6}, "rev-vdW-DF2 against r²SCAN+rVV10": {"on_each_member's_sign": {"agree": 2, "disagree": 0, "too_close_to_tell": 1}, "on_each_pair's_order": {"agree": 3, "disagree": 0}, "mean_difference": 0.0233, "mean_absolute_difference_as_percent_of_the_mean_size": 12.1, "mean_absolute_difference_in_changes_between_members_as_percent_of_their_mean_size": 7.4}, "ωB97M-V against r²SCAN+rVV10": {"on_each_member's_sign": {"agree": 3, "disagree": 0}, "on_each_pair's_order": {"agree": 3, "disagree": 0}, "mean_difference": -0.0367, "mean_absolute_difference_as_percent_of_the_mean_size": 19.0, "mean_absolute_difference_in_changes_between_members_as_percent_of_their_mean_size": 13.0}, "RPBE against r²SCAN+rVV10": {"on_each_member's_sign": {"agree": 2, "disagree": 1}, "on_each_pair's_order": {"agree": 3, "disagree": 0}, "mean_difference": 0.0767, "mean_absolute_difference_as_percent_of_the_mean_size": 39.7, "mean_absolute_difference_in_changes_between_members_as_percent_of_their_mean_size": 14.8}}}, {"quantity": "the energy of the whole removal from this site by that reagent, in eV", "methods_and_checks": ["A model of a step in thermal atomic layer etching. Materials and reagents are varied systematically, so this pair needn't be a known or workable etch. Each value is the energy of its equation's right side less the left, so a large positive one is a very unfavourable step. What isn't in square brackets is a gas. Each gas is the one written molecule, though some would condense or form dimers, as those of Al and Ga do strongly. Plane-wave PAW DFT, with no zero-point terms. Learned potentials proposed the structures, r²SCAN+rVV10 converged them, and any other method is a single point on those. RPBE has no dispersion term, so can put a state that dispersion binds, as it does a large adsorbed molecule, far too high. This sort missed our check against the temperatures at which chlorosilanes and TiCl₄ begin to etch fluoride powders, which tests only an order. Over 17 cases, the energy of an atom's whole removal from one flat face in r²SCAN+rVV10 put 28 of 38 like pairs (74%) in the measured order, where the mark was 75% and chance gives 50%. Those cases rest on seven slabs, and no other ligand or sort of surface was tested. With two or more ligands on the atom, one search alone can miss a far lower form. "], "members": [{"member": "1", "note": "[surface] + SiBr₄ → [vacancy] + AlF₂Br + SiFBr₃. It starts from a rebuilt surface, 0.97 eV below the prepared one in r²SCAN+rVV10, in which the Al atom has moved 5.5 Å and has 3 F and 3 O as neighbours. Its own record lists a doubt.", "r²SCAN+rVV10": 4.12, "HSE06-D3(BJ)": 4.02, "rev-vdW-DF2": 3.65, "RPBE": 2.59, "ωB97M-V": 3.98}, {"member": "2", "note": "[surface] + 2 SiBr₄ → [vacancy] + AlFBr₂ + 2 SiFBr₃. It starts from a rebuilt surface, 0.97 eV below the prepared one in r²SCAN+rVV10, in which the Al atom has moved 5.5 Å and has 3 F and 3 O as neighbours. Its own record lists a doubt.", "r²SCAN+rVV10": 3.8, "HSE06-D3(BJ)": 3.75, "rev-vdW-DF2": 3.42, "RPBE": 2.34, "ωB97M-V": 3.67}, {"member": "3", "note": "[surface] + 3 SiBr₄ → [vacancy] + AlBr₃ + 3 SiFBr₃. It starts from a rebuilt surface, 0.97 eV below the prepared one in r²SCAN+rVV10, in which the Al atom has moved 5.5 Å and has 3 F and 3 O as neighbours. Its own record lists a doubt.", "r²SCAN+rVV10": 3.48, "HSE06-D3(BJ)": 3.46, "rev-vdW-DF2": 3.18, "RPBE": 2.08, "ωB97M-V": 3.35}], "agreement": {"margin": 0.03, "all methods but RPBE": {"on_each_member's_sign": {"agree": 3, "disagree": 0}, "on_each_pair's_order": {"agree": 3, "disagree": 0}}, "all methods": {"on_each_member's_sign": {"agree": 3, "disagree": 0}, "on_each_pair's_order": {"agree": 3, "disagree": 0}}, "HSE06-D3(BJ) against r²SCAN+rVV10": {"on_each_member's_sign": {"agree": 3, "disagree": 0}, "on_each_pair's_order": {"agree": 3, "disagree": 0}, "mean_difference": -0.0567, "mean_absolute_difference_as_percent_of_the_mean_size": 1.5, "mean_absolute_difference_in_changes_between_members_as_percent_of_their_mean_size": 12.5}, "rev-vdW-DF2 against r²SCAN+rVV10": {"on_each_member's_sign": {"agree": 3, "disagree": 0}, "on_each_pair's_order": {"agree": 3, "disagree": 0}, "mean_difference": -0.383, "mean_absolute_difference_as_percent_of_the_mean_size": 10.1, "mean_absolute_difference_in_changes_between_members_as_percent_of_their_mean_size": 26.6}, "ωB97M-V against r²SCAN+rVV10": {"on_each_member's_sign": {"agree": 3, "disagree": 0}, "on_each_pair's_order": {"agree": 3, "disagree": 0}, "mean_difference": -0.133, "mean_absolute_difference_as_percent_of_the_mean_size": 3.5, "mean_absolute_difference_in_changes_between_members_as_percent_of_their_mean_size": 1.6}, "RPBE against r²SCAN+rVV10": {"on_each_member's_sign": {"agree": 3, "disagree": 0}, "on_each_pair's_order": {"agree": 3, "disagree": 0}, "mean_difference": -1.46, "mean_absolute_difference_as_percent_of_the_mean_size": 38.5, "mean_absolute_difference_in_changes_between_members_as_percent_of_their_mean_size": 20.3}}}]}